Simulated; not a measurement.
{"formula": "GdVO3", "space_group": "P-1", "property": "dielectric response", "method": {"name": "r²SCAN+U (U = 1 eV on V) finite displacements for the vibrations and the Born charges, by forces and Berry phases, and HSE06 perturbation theory for the electronic permittivity, at 0 K, in its magnetic order", "program": "dft", "known_error": "In our tests of this method on magnetic insulators in which HSE06 gave a value, most of them with a U, the electronic permittivity was typically 5% from the measured one (12 crystals, whose mean errors reached 10%), and the static one typically 7% (15, many measured at room temperature, whose mean errors reached 21%)."}, "notes": ["Perturbation theory here doesn't take r²SCAN with spin, so the electronic permittivity is HSE06's, on the same structure.", "The indices and the reflectance, at normal incidence, hold well below the gap and above the vibrations, and the polarisability is by Clausius and Mossotti's relation. A single permittivity is a mean over directions, and the single index and the reflectance follow from the mean electronic permittivity. The principal indices are listed lowest first, and the birefringence is their spread.", "Tensors have x along a and y in the plane of a and b, and a Born tensor is that of the atom at its site's listed position, with a row for each direction of the field. An element's sites are numbered in the structure's order.", "The listed frequencies are harmonic, at Γ and transverse, with each degenerate set given once. Stability away from Γ wasn't calculated.", "The remaining notes are on the crystal's structure and ground state.", "In our tests on oxides, the gap in r²SCAN with a U missed measured ones by 0.5 eV on average, and was about as often too wide as too narrow.", "r²SCAN+U can choose the wrong magnetic order, or give one to a crystal that really has none.", "With a U, an order of the d orbitals can distort a crystal far more than it really does."], "caution": "Some of these results are doubtful; see the notes after them.", "structure": {"cell": {"a": 5.391, "b": 5.445, "c": 5.753, "alpha": 117.46, "beta": 90.48, "gamma": 118.72}, "sites": [["Gd", "2i", 0.135, 0.2639, 0.3966], ["V", "2i", 0.338, 0.6882, 0.0302], ["O", "2i", 0.0626, 0.7679, 0.2317], ["O", "2i", 0.2886, 0.814, 0.768], ["O", "2i", 0.466, 0.5248, 0.2322]], "relaxed_in": "r²SCAN+U (U = 1 eV on V)", "starting_structure": "a calculated one from the Open Quantum Materials Database"}, "values": {"static_permittivity": 17.3, "electronic_permittivity": 4.45, "ionic_permittivity": 12.8, "refractive_index": 2.11, "principal_refractive_indices": [2.044, 2.13, 2.155], "birefringence": 0.111, "reflectance_below_the_gap": 0.127, "electronic_polarisability_Å3_per_formula_unit": 8.02, "static_permittivity_tensor": [[18.4, -2.2, -0.8], [-2.2, 17.3, -2.1], [-0.8, -2.1, 16.1]], "electronic_permittivity_tensor": [[4.54, -0.07, -0.07], [-0.07, 4.56, -0.15], [-0.07, -0.15, 4.26]], "born_charges_e": [{"site": "Gd", "mean": 4.18, "tensor": [[4.29, 0.07, -0.06], [-0.17, 4.14, -0.11], [0, 0.02, 4.12]]}, {"site": "V", "mean": 3.43, "tensor": [[3.73, -0.45, -0.21], [-0.13, 3.68, -0.51], [-0.27, -0.55, 2.88]]}, {"site": "O1", "mean": -2.52, "tensor": [[-2.62, -0.03, 0.88], [-0.1, -2.65, -0.21], [0.88, -0.33, -2.29]]}, {"site": "O2", "mean": -2.47, "tensor": [[-2.47, 0.21, -0.55], [0.31, -2.57, -0.04], [-0.68, -0.03, -2.37]]}, {"site": "O3", "mean": -2.62, "tensor": [[-2.92, 0.2, -0.06], [0.09, -2.6, 0.87], [0.08, 0.9, -2.34]]}], "infrared_active_frequencies_cm-1": [161, 182, 197, 318, 326, 364, 376, 412, 420, 475, 479, 581], "permittivity_that_each_adds": [1.41, 1.1, 2.45, 1.51, 0.48, 2.25, 0.77, 1.38, 1.04, 0.14, 0.26, 0.03], "other_optical_frequencies_cm-1": [130, 155, 160, 249, 261, 279, 319, 328, 340, 397, 421, 448, 505, 519, 635], "highest_polar_longitudinal_frequency_cm-1": 691}, "ground_state": {"method": "r²SCAN+U", "program": "dft", "energy_above_hull_meV_per_atom": 163, "magnetic_order": "ferrimagnetic", "kind_of_order_is_decided_in_this_method": false}, "notes_on_the_results": {"notes": ["Of the 12.8 that the ions add to the mean permittivity, 2.45 comes from the vibration at 197 cm⁻¹ (kinetic energy 46% O, 35% Gd and 19% V), 2.25 from that at 364 cm⁻¹ (79% O and 19% V) and 1.51 from that at 318 cm⁻¹ (69% O and 30% V). The lowest vibration that adds 0.1 or more is at 161 cm⁻¹ (45% V, 34% Gd and 21% O), and adds 1.41. The polar vibrations' mean frequency, weighted by what each adds and taken over inverse squares, is 248 cm⁻¹.", "The lowest optical vibration's kinetic energy is 98% Gd, and the highest one's 100% O.", "Where the gap without exact exchange is narrow or closed, as it is here, HSE06's electronic permittivity can be far off.", "The structure's symmetry forbids piezoelectricity.", "For comparison, the crystal was relaxed again and calculated wholly in PBEsol, with a U of 2.4 eV on V. Its volume there is 1.7% smaller. Its gap on the k-mesh is then 1.33 eV. That gives a mean electronic permittivity of 5.81 and a static one of 19.5, with the lowest vibration at 128 cm⁻¹. That relaxation, and any run in PBEsol with phonons or Berry phases, count in this record's times, but not in its values.", "The remaining notes are on the crystal's structure and ground state.", "The crystal's relaxation began in space group R-3 with 10 atoms in the primitive cell, and didn't keep that symmetry.", "The crystal lies 163 meV per atom above another structure of this formula, one from the Materials Project in space group Pnma.", "The magnetic order is undecided, since the lowest states are too close to rank with confidence.", "The gap depends on the order: in r²SCAN+U and on the same k-points, another state, with opposed spins and no net moment, has a gap that is 0.20 eV wider."]}, "run_times": {"this_property": ["r²SCAN+U finite-difference Γ-point phonons with their ground state (10 atoms, 210 k-points, spin-polarised): 16 min on 16 vCPUs (AMD EPYC).", "r²SCAN+U single point with Berry-phase polarisation, 31 runs (10 atoms, 7×7×7 k-mesh, spin-polarised): 80 s to 2.2 min each on 16 vCPUs, summing to 59 min.", "HSE06 single point (10 atoms, 4×4×4 k-mesh, spin-polarised): 3.4 min on 16 vCPUs (AMD EPYC).", "HSE06 DFPT permittivity and Born charges with their ground state (10 atoms, 4×4×4 k-mesh, spin-polarised): 14 min on 32 vCPUs (AMD EPYC).", "PBEsol+U single point, 4 runs (20 atoms, spin-polarised): from 16 s (24 k-points, light settings) to 30 s (36 k-points) on 4 vCPUs (AMD EPYC), summing to 93 s.", "PBEsol+U single point, 2 runs (spin-polarised): 13 s (10 atoms, 7×7×7 k-mesh) and 44 s (20 atoms, 168 k-points) on 16 vCPUs (AMD EPYC).", "PBEsol+U search for the lowest filling of the orbitals, 2 runs (20 atoms, 12 k-points, spin-polarised, light settings): 18 s to 2.2 min each on 4 vCPUs (AMD EPYC).", "PBEsol+U relaxation (20 atoms, 36 k-points, spin-polarised, 9 steps): 25 s on 16 vCPUs (AMD EPYC).", "PBEsol+U single point with band energies, 3 runs (10 atoms, 7×7×7 k-mesh, spin-polarised): from 14 s (bands at 15 k-points) to 22 s (bands at 53 k-points) on 16 vCPUs (AMD EPYC), summing to 57 s.", "PBEsol+U DFPT Γ-point phonons, permittivity and Born charges with their ground state (10 atoms, 210 k-points, spin-polarised): 23 min on 16 vCPUs (AMD EPYC).", "Together these used 35 vCPU-hours."]}}